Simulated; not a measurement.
{"formula": "AgGeSbO5", "space_group": "C2/c", "property": "point defect", "of": {"defect": "W on Sb's site"}, "method": {"name": "HSE06 supercell at one k-point, with the atoms held where r²SCAN left them after a search in PBEsol, and corrected for its size", "program": "VASP 6.6.1, with our DFT code for the band gap and the permittivities, and pydefect 0.10.1 for the correction"}, "notes": ["Charges from +1 to −1 were calculated, in a supercell of 80 atoms whose images lie 10.3 Å apart. There, at one mean-value k-point, away from Γ, VASP relaxed ten defect structures with PBEsol, and then, with r²SCAN, the best at each charge that the defect held. A relaxation stops, often at its first step in the second functional, once it is predicted to gain under 4 meV more in the first or 8 meV in the second, and that gain is counted. One that runs out of steps may have up to 50 meV left. The size correction (after Kumagai and Oba) uses a static permittivity of 9.2 to 12.0 by axis.", "Only the nearest neighbours are listed, so longer bonds may be left out.", "A shallow level's depth isn't the hybrid's own, since the model takes its mass and permittivity from the study in r²SCAN.", "Spin–orbit coupling is left out, though it is strong in the 5d shell of W, so any level or spin that involves that shell is less sure.", "The remaining notes are on the crystal's structure and ground state.", "r²SCAN puts Cu's and Ag's filled d levels too high, so such a compound's gap is typically 0.8 to 1.5 eV too narrow, and can close."], "caution": "Some of these results are doubtful; see the notes after them.", "values": {"host_band_gap_eV": 2.1, "stable_charges": [1, 0], "transition_levels": [{"charges": "+1/0", "above_valence_band_eV": 2.06, "below_conduction_band_eV": 0.04, "kind": "shallow donor"}]}, "structure": {"cell": {"a": 6.84, "b": 8.999, "c": 7.301, "beta": 115.1}, "sites": [["Ag", "4e", 0, 0.3361, 0.25], ["Ge", "4e", 0, 0.6876, 0.25], ["Sb", "4a", 0, 0, 0], ["O", "4e", 0, 0.0754, 0.25], ["O", "8f", 0.1061, 0.2003, 0.6164], ["O", "8f", 0.1964, 0.4319, 0.9195]], "relaxed_in": "r²SCAN", "starting_structure": "a calculated one from the Alexandria database"}, "ground_state": {"method": "r²SCAN", "program": "our DFT code", "energy_above_hull_meV_per_atom": 17, "magnetic_order": "none"}, "notes_on_the_results": {"notes": ["VASP then ran HSE06 on two of the defect's structures and on the perfect cell, with the atoms held. Those are the states that were stable in r²SCAN or might become so, with any other spin that lay lowest in PBEsol but that neither of the two could hold, and the hybrid hasn't tested any other charge. The valence-band top is the perfect cell's highest level, moved by r²SCAN's step from its k-point to the true top, and the gap of 2.1 eV is HSE06's by our DFT code. These values leave out spin–orbit coupling, which narrows the ground state's gap by 0.05 eV.", "As the Fermi level rises through the gap, the defect's charge goes from +1 to 0. (+1/0) is shallow: no deeper state of its electron was found, and a hydrogen-like model with a calculated band mass of 0.32 free-electron masses binds it by roughly 0.041 eV. No negative state was found to be stable in the gap.", "Counting from the valence-band top, the study from r²SCAN's energies, in the same gap, has (+1/0) shallow, about 0.041 eV from the conduction-band bottom by a hydrogen-like model.", "At a charge of +1, it has 6 O at 1.89 to 1.94 Å, where Sb had 6 O at 1.95 to 2.00 Å.", "At a charge of 0, HSE06 leaves a force of 1.1 eV/Å, net of any in the perfect cell, on an atom of a localised state that misses being stable by 0.43 eV, so that state might gain up to some tenths of an eV by relaxing.", "Where W has a partly filled d or f shell, its levels are less sure, since its structures and spins come from semilocal functionals, and a hybrid too can misplace such a shell. At a charge of −1 the extra electrons spread widely from each of the search's usual starting structures that settled in PBEsol, whose conduction band lies too low. So four distorted starting structures were relaxed again at a k-point where that band lies 0.93 eV higher. None gave a settled structure with those electrons localised in the gap. A DX centre isn't ruled out."], "on_the_method": {"known_error": "Twenty donors' levels were 0.13 eV from measured ones on average, but the eight deeper than 0.1 eV were 0.3 off and the worst 1.2."}}, "run_times": {"this_property": ["Our DFT code, r²SCAN single point (16 atoms, 48 k-points): 9 s on 4 vCPUs (Intel Xeon).", "Our DFT code, HSE06 single point with band energies (16 atoms, 84 k-points, bands at 2 k-points): 87 s on 16 vCPUs (AMD EPYC).", "Our DFT code, r²SCAN single point with band energies (16 atoms, 100 k-points, bands at 4 k-points): 13 s on 4 vCPUs (Intel Xeon).", "Our DFT code, r²SCAN DFPT Γ-point phonons, permittivity and Born charges with their ground state (16 atoms, 120 k-points, further k-points of its own for the field's response): 1.9 min on 16 vCPUs (AMD EPYC).", "pydefect, finite-size charge corrections, 11 runs: 2 to 3 s each on 4 vCPUs (AMD EPYC), summing to 25 s.", "Its runs, timed or not, include those on the perfect crystal, and the semilocal search for the defect's structures."]}}